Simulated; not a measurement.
{"formula": "Ag2O3", "space_group": "Fdd2", "property": "point defect", "of": {"defect": "Co on Ag's site"}, "method": {"name": "r²SCAN supercell at one k-point, searched from several starting structures in PBEsol, relaxed in VASP, given its energies by single points in our DFT code, corrected for its size, and set against HSE06's band edges", "program": "VASP 6.6.1 for the supercells' structures, with our DFT code for their energies, our DFT code for the band edges and the permittivity, and pydefect 0.10.1 for the correction", "known_error": "Twenty-nine levels of Ti to Cu, nearly all in tetrahedral semiconductors, were 0.2 eV from measured ones on average, but both in gaps of over 3.5 eV were 0.8 too high; formation energies were 0.5 eV off for Schottky and Frenkel pairs, nearly all in halides, and a like calculation of neutral oxygen vacancies was 0.8 eV off. All those tests but the oxygen vacancies' had VASP's energies for the supercells, and not our DFT code's. The cells weren't relaxed again in our DFT code, which would usually change the energies only slightly. A capture's relaxation and emission peak are more sensitive to that."}, "notes": ["Charges from +2 to −2 were calculated, in a supercell of 80 atoms whose images lie 10.5 Å apart. There, at one mean-value k-point, away from Γ, VASP relaxed 25 defect structures with PBEsol, and then, with r²SCAN, the best at each charge that the defect held. A relaxation stops, often at its first step in the second functional, once it is predicted to gain under 4 meV more in the first or 8 meV in the second, and that gain is counted. One that runs out of steps may have up to 50 meV left. The size correction (after Kumagai and Oba) uses a static permittivity of 9.2 to 15.6 by axis.", "An electron that might trap itself beside it wasn't sought. Only the nearest neighbours are listed, so longer bonds may be left out.", "The remaining notes are on the crystal's structure and ground state.", "In our tests on oxides and fluorides of Cu or Ag that is beyond divalent, the gap in r²SCAN was typically 45 to 65% narrower than HSE06's, which may itself be too wide."], "caution": "Some of these results are doubtful; see the notes after them.", "structure": {"cell": {"a": 10.495, "b": 12.902, "c": 3.695}, "sites": [["Ag", "16b", 0.1175, 0.2035, 0], ["O", "8a", 0, 0, 0.0864], ["O", "16b", 0.0173, 0.3323, 0.1199]], "relaxed_in": "r²SCAN", "starting_structure": "a measured one from the Crystallography Open Database"}, "values": {"host_band_gap_eV": 1.75, "stable_charges": [1, 0], "further_charges_may_be_stable": true, "transition_levels": [{"charges": "+1/0", "above_valence_band_eV": 1.03, "below_conduction_band_eV": 0.73}], "formation_energy_with_fermi_level_at_valence_band_top_eV": {"+2": 0.24, "+1": -0.04, "0": 0.99}, "formation_energy_with_fermi_level_in_mid_gap_eV": 0.84, "growth_for_these_energies": {"chemical_potentials_from_elements_at_0_K_eV": {"Co": -3.68, "Ag": -0.31}, "in_equilibrium_with": ["the phases into which the crystal would decompose, in its place", "solid AgO from the Materials Project", "solid AgCoO₂ from the Materials Project"]}, "unpaired_electrons": {"+1": 3, "0": 2}, "capture_of_a_carrier": {"charge_before": 0, "captures": "hole", "zero_phonon_line_eV": 1.03, "relaxation_energy_eV": 0.1, "mean_phonon_energy_meV": null, "huang_rhys_factor": null, "classical_barrier_to_nonradiative_capture_eV": null, "emission_peak_if_radiative_eV": 0.93, "emission_width_at_300_K_eV": 0.17}}, "ground_state": {"method": "r²SCAN", "program": "our DFT code", "energy_above_hull_meV_per_atom": 86, "magnetic_order": "none"}, "notes_on_the_results": {"notes": ["Aligned by the mean electrostatic potential, HSE06's valence-band top lies 0.86 eV below r²SCAN's, and its conduction-band bottom 0.21 eV above r²SCAN's, whose gap is 0.68 eV with the supercell's settings. Unless it is said below, a deep level stays put while those edges move, so its depth changes by that edge's shift.", "The formation energies and levels are from single points in our DFT code with r²SCAN, at the same k-point, on the structures that VASP relaxed: the perfect cell's and the defect's at charges of +2, +1 and 0. The elements' energies are our DFT code's too, as the chemical potentials are. The structures, the spins, the orbitals that decide which states count and the relaxation that follows a capture are VASP's. So are r²SCAN's own gap and band edges above. Any other structure's energy is VASP's, plus the two codes' difference at the nearest of those charges.", "At a charge of 0, with two unpaired electrons and 76% of the atoms' spin on one Co, it has 4 O at 1.73 to 1.94 Å, where Ag had 4 O at 1.96 to 2.05 Å. At a charge of +1, with three unpaired electrons and 71% of the atoms' spin on one Co, it has 4 O at 1.73 to 1.94 Å, where Ag had 4 O at 1.96 to 2.05 Å, and lies 0.3 Å off the site.", "By these energies the crystal can't form from O₂ at 1000 K and 1 bar (−1.10 eV for O), so, of the growths that its competing phases allow, the one that needs the least of that gas is taken, whether or not it is the best. These energies put the crystal 80 meV per atom above its competing phases of other formulas, so it is taken as level with them, which narrows the chemical potentials' range or fixes them.", "At a charge of 0 the defect can capture a hole from the valence-band top, which frees 1.03 eV. The atoms then move, by 1.0 amu^½ Å in mass-weighted distance, and give 0.10 eV to phonons, so the emission peaks at 0.93 eV. Of that relaxation, 0.02 eV is the correction for the cell's size, mostly for the ions' polarisation beyond it. The motion and its forces are only those within the cell. They relax too little within the cell for the phonons' energy to be told from noise, but by a classical estimate the band is 0.17 eV wide at half its height at 300 K. As it came, that energy is 49 meV, for a Huang–Rhys factor of 2.0, which is only for information. The two states' parabolas cross 2.2 eV up, which is the classical barrier to capture without light. Any error in HSE06's gap passes into these energies. This isn't the light of a transition within Co's own d or f shells, which wasn't calculated. With so little relaxation the barrier can't be told from noise either. In our tests in GaN, this method's emission peaks were 0.15 to 0.9 eV too low.", "Where Co has a partly filled d or f shell, its levels are less sure, since r²SCAN misplaces such a shell. At a charge of +2 a state with two unpaired electrons lay lowest in PBEsol, but had some of its charge in a band. So the one that was kept, with no unpaired electrons, may be an excited state, and that charge more stable than it seems.", "With the Fermi level less than 0.04 eV above the valence-band top its energy is below zero, so it would form until it had pushed the Fermi level back. No growth is in equilibrium with so unstable a crystal. Its own atoms' chemical potentials are on average 0.08 eV higher than those that are used, and one element's may be many times that, which would shift the formation energies, but not the levels."]}, "run_times": {"this_property": ["Our DFT code, r²SCAN single point (10 atoms, 81 k-points): 11 s on 4 vCPUs (AMD EPYC).", "Our DFT code, HSE06 single point with band energies (10 atoms, 192 k-points, bands at 5 k-points): 1.9 min on 16 vCPUs (AMD EPYC).", "Our DFT code, r²SCAN single point with band energies (10 atoms, 192 k-points, bands at 4 k-points): 13 s on 4 vCPUs (AMD EPYC).", "Our DFT code, r²SCAN DFPT Γ-point phonons, permittivity and Born charges with their ground state (10 atoms, 192 k-points, further k-points of its own for the field's response): 2.8 min on 4 vCPUs (Intel Xeon Platinum 8488C).", "pydefect, finite-size charge corrections, 29 runs: 2 to 3 s each on 4 vCPUs, summing to 62 s.", "Our DFT code, r²SCAN single point, 4 runs (80 atoms, 1 k-point): from 34 s (charged cell) to 81 s (spin-polarised) on 4 vCPUs (Intel Xeon), summing to 3.8 min.", "Its runs, timed or not, include those on the perfect crystal, and any on an element, but not those behind its hull of competing phases."]}}